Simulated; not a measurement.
{"formula": "Tb2Co2I", "space_group": "P6_3/mmc", "property": "Bader charges", "method": {"name": "r²SCAN, with Bader's analysis of the density", "program": "our DFT code", "known_error": "In our tests on ten compounds of lanthanides with 4f in the core, our DFT code's charge on the lanthanide was 0.03 to 0.08 e higher than VASP's, and no other element's differed by more."}, "notes": ["A Bader charge is not an oxidation state: in a salt it's usually smaller, and in an alloy it also counts how the atoms share the space.", "Our own script averages the atoms' charges, and gives any maximum of the density on a bond between two like atoms of a non-metal or metalloid to those atoms.", "Electrons between the atoms, as in an electride, count as an atom's unless the density has a maximum there.", "The values leave out spin–orbit coupling.", "The remaining notes are on the crystal's structure and ground state.", "Tb is calculated as trivalent, with its 4f electrons held in the core, so their moment and levels are left out. Its PAW file is pslibrary's, regenerated with an added f projector that was set by agreement with VASP.", "The ground state's values with spin–orbit coupling are our DFT code's without it, plus the changes that VASP finds in r²SCAN, since our DFT code can't add it with our PAW files that hold 4f electrons in the core.", "r²SCAN can give a metal moments that are too large, or that the real one lacks, and can choose the wrong order."], "caution": "The crystal's structure or ground state is in some doubt; see the notes after the results.", "structure": {"cell": {"a": 3.988, "c": 16.987}, "sites": [["Tb", "4e", 0, 0, 0.105], ["Co", "4f", "1/3", "2/3", 0.5041], ["I", "2c", "1/3", "2/3", 0.25]], "relaxed_in": "r²SCAN", "starting_structure": "a calculated one from the Materials Project"}, "values": {"mean_charges_e": {"Tb": 1.47, "Co": -1.04, "I": -0.86}, "mean_basin_volumes_Å3": {"Tb": 19.2, "Co": 19.3, "I": 39.9}}, "ground_state": {"method": "r²SCAN", "program": "our DFT code", "energy_above_hull_meV_per_atom": 0, "magnetic_order_without_4f_moments": "ferromagnetic", "kind_of_order_is_decided_in_this_method": false}, "notes_on_the_results": {"notes": ["The remaining notes are on the crystal's structure and ground state.", "The magnetic order is undecided, since the lowest states are too close to rank with confidence."]}, "run_times": {"this_property": ["Our DFT code, r²SCAN single point with Bader charges (10 atoms, 441 k-points, spin-polarised): 1.7 min on 4 vCPUs (AMD EPYC)."]}}